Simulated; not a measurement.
{"formula": "WMoSe4", "space_group": "P-6m2", "property": "point defect", "of": {"defect": "N on Se's site", "site": ["Se", "2h", "1/3", "2/3", 0.1269]}, "method": {"name": "r²SCAN+rVV10 supercell at one k-point, searched from several starting structures in PBEsol, corrected for its size, and set against HSE06's band edges", "program": "VASP 6.6.1, with our DFT code for the band edges and the permittivity, and pydefect 0.10.1 for the correction", "known_error": "Twenty-four acceptors' levels were 0.26 eV from measured ones on average, and mostly too deep; formation energies were 0.5 eV off for Schottky and Frenkel pairs, nearly all in halides, and a like calculation of neutral oxygen vacancies was 0.8 eV off."}, "notes": ["Charges from +1 to −1 were calculated, in a supercell of 54 atoms whose images lie 9.9 Å apart. There, at one mean-value k-point, away from Γ, VASP relaxed seven defect structures with PBEsol, and then, with r²SCAN+rVV10, the best at each charge that the defect held. A relaxation stops, often at its first step in the second functional, once it is predicted to gain under 4 meV more in the first or 8 meV in the second, and that gain is counted. One that runs out of steps may have up to 50 meV left. The size correction (after Kumagai and Oba) uses a static permittivity of 6.6 to 15.5 by axis. Of two sites it is on the one that is lowest at a charge of −1, by 0.14 eV in PBEsol. Its other charges were started only there, and on another site its levels may differ.", "N₂ is taken as no richer than at 1000 K and 1 bar, and all else is at 0 K.", "Only the nearest neighbours are listed, so longer bonds may be left out."], "caution": "Some of these results are doubtful; see the notes after them.", "structure": {"cell": {"a": 3.302, "c": 13.122}, "sites": [["W", "1a", 0, 0, 0], ["Mo", "1d", "1/3", "2/3", 0.5], ["Se", "2g", 0, 0, 0.3736], ["Se", "2h", "1/3", "2/3", 0.1269]], "relaxed_in": "r²SCAN+rVV10", "starting_structure": "a calculated one from the Alexandria database"}, "values": {"host_band_gap_eV": 1.42, "stable_charges": [0, -1], "transition_levels": [{"charges": "0/-1", "above_valence_band_eV": 0.43, "below_conduction_band_eV": 0.99}], "formation_energy_with_fermi_level_at_valence_band_top_eV": {"0": 1.43, "-1": 1.86}, "formation_energy_with_fermi_level_in_mid_gap_eV": 1.15, "growth_for_these_energies": {"favours_the_defect": "most", "chemical_potentials_from_elements_at_0_K_eV": {"N": -1.03, "Se": -0.91}, "in_equilibrium_with": ["N₂ gas at 1000 K and 1 bar", "solid MoSe₂ from the Materials Project", "solid WN from OQMD"]}, "unpaired_electrons": {"0": 1, "-1": 0}}, "ground_state": {"method": "r²SCAN+rVV10", "program": "our DFT code", "energy_above_hull_meV_per_atom": 1, "magnetic_order": "none"}, "notes_on_the_results": {"notes": ["Aligned by the mean electrostatic potential, HSE06's valence-band top lies 0.20 eV below r²SCAN+rVV10's, and its conduction-band bottom 0.20 eV above r²SCAN+rVV10's, whose gap is 1.02 eV with the supercell's settings. These values leave out spin–orbit coupling, which narrows the ground state's gap by 0.06 eV. Unless it is said below, a deep level stays put while those edges move, so its depth changes by that edge's shift.", "At a charge of 0 the hole has a wide orbital made of the band's own states, so that hole's energy is counted from the valence-band top, and moves with it from r²SCAN to HSE06.", "At a charge of −1, it has 3 W at 2.02 Å, where Se had 3 W at 2.53 Å, and lies 0.7 Å off the site. At a charge of 0, with one unpaired electron and 63% of the atoms' spin on three W and one N, it has 3 W at 2.01 Å, where Se had 3 W at 2.53 Å, and lies 0.7 Å off the site.", "These energies put the crystal 1 meV per atom above its competing phases of other formulas, which is within the functional's error, so it is taken as level with them, which narrows the chemical potentials' range or fixes them.", "The following capture's numbers are only for information, and aren't settled, since a carrier has a wide orbital, which so small a cell confines. At a charge of 0 the defect can capture an electron from the conduction-band bottom, which frees 0.99 eV. The atoms then move, by 0.6 amu^½ Å in mass-weighted distance, and give 0.04 eV to phonons, so the emission peaks at 0.95 eV. They relax too little within the cell for the phonons' energy to be told from noise, but by a classical estimate the band is 0.10 eV wide at half its height at 300 K. As it came, that energy is 46 meV, for a Huang–Rhys factor of 0.8, which is only for information. The two states' parabolas cross 6.1 eV up, which is the classical barrier to capture without light. Any error in HSE06's gap passes into these energies.", "The remaining notes are on the crystal's structure and ground state.", "At its size, the gap in r²SCAN+rVV10 is typically 20 to 40% too narrow, by our tests, and can be under half the real one."]}, "run_times": {"this_property": ["Our DFT code, r²SCAN single point, 2 runs (6 atoms): 7 s (98 k-points) and 10 s (363 k-points) on 4 vCPUs (AMD EPYC).", "Our DFT code, r²SCAN single point with band energies, 3 runs (6 atoms): from 7 s (98 k-points, bands at 70 k-points) to 16 s (98 k-points, bands at 18 k-points) on 4 vCPUs, summing to 30 s.", "Our DFT code, HSE06 single point with band energies (6 atoms, 128 k-points, bands at 2 k-points): 35 s on 16 vCPUs (AMD EPYC).", "Our DFT code, r²SCAN DFPT Γ-point phonons, permittivity and Born charges with their ground state (6 atoms, 300 k-points, further k-points of its own for the field's response): 34 s on 16 vCPUs (AMD EPYC).", "pydefect, finite-size charge corrections, 8 runs: 2 to 3 s each on 4 vCPUs (AMD EPYC), summing to 22 s.", "Its runs, timed or not, include those on the perfect crystal, and any on an element, but not those behind its hull of competing phases."]}}